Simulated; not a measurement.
{"series": "Core levels after adsorption of HCOOH on monoclinic HfO₂(001)", "what_changes": "how the surface is ended", "about": "These values are gathered from the members' own records, and the series may have further members that aren't given here. A pair of members is compared in the methods that have both. The methods disagree on it if two put it in opposite orders, each by more than any stated margin, and it's otherwise too close to tell if one is within that margin. Signs are counted likewise. A percentage is null where the mean size is within the margin. Agreement between methods doesn't show that they're right.", "quantities": [{"quantity": "O 1s binding energy from the clean face's vacuum level, in eV", "methods_and_checks": ["Plane-wave PAW DFT in VASP 6.6.1, as the difference of total energies with and without a core hole, corrected on a surface for the hole's periodic images. Each functional takes the same structure, which r²SCAN+rVV10 in our DFT code relaxed, mostly from a learned potential's proposal. Each element's binding energies are tied to one measured line, so the functionals' agreement on their size shows little, and it's their changes between members that test them. The runs have a frozen core, and on our test molecules r²SCAN's 2p shifts of Al, Si, P and S were on average 6 to 7% larger than all-electron PySCF's, by up to 0.6 eV, and some metals' were off by as large a share or more. A small shift whose initial- and final-state parts nearly cancel can be off by a larger one. A member with unlike atoms of an element gives the sort that its note names. Unless the quantity names an element, that atom can be of another element from one member to the next, as the one that binds comes first. Outside metals each face has its own zero, its vacuum level, so a change of binding energy between faces includes that of their potentials, and spectra wouldn't show it as it stands. Members can differ in their site and coverage, and their own records have the known errors."], "members": [{"member": "bare monoclinic HfO₂(001)", "note": "1s of O in HCOOH, bonded to C, and to Hf of the surface; its sort is unchecked against measurements", "r²SCAN": 537.43, "HSE06": 537.39, "PBEsol": 537.49}, {"member": "fluorinated monoclinic HfO₂(001), with 7.6 bridging F per nm²", "note": "1s of O in HCOOH, bonded to C, and to Hf of the surface; its sort is unchecked against measurements", "r²SCAN": 538.68, "HSE06": 538.69, "PBEsol": 538.68}, {"member": "aminated monoclinic HfO₂(001), with 3.8 bridging NH₂ and 3.8 bridging OH per nm²", "note": "1s of O in HCOOH, bonded to C, and to Hf of the surface; its own record has a doubt; its sort is unchecked against measurements. Its energy was slow to settle, probably as electrons drifted into a level that the hole pulls down, so every functional's value may include some or all of that transfer.", "HSE06": 537.78, "PBEsol": 537.75}, {"member": "hydroxylated monoclinic HfO₂(001), with 7.6 bridging OH per nm²", "note": "1s of O in HCOOH, bonded to C, and to Hf of the surface; its sort is unchecked against measurements", "r²SCAN": 538.2, "HSE06": 538.2, "PBEsol": 538.2}]}, {"quantity": "shift from free HCOOH's O bonded to C, in eV", "methods_and_checks": ["Plane-wave PAW DFT in VASP 6.6.1, as the difference of total energies with and without a core hole, corrected on a surface for the hole's periodic images. Each functional takes the same structure, which r²SCAN+rVV10 in our DFT code relaxed, mostly from a learned potential's proposal. Each element's binding energies are tied to one measured line, so the functionals' agreement on their size shows little, and it's their changes between members that test them. The runs have a frozen core, and on our test molecules r²SCAN's 2p shifts of Al, Si, P and S were on average 6 to 7% larger than all-electron PySCF's, by up to 0.6 eV, and some metals' were off by as large a share or more. A small shift whose initial- and final-state parts nearly cancel can be off by a larger one. A member with unlike atoms of an element gives the sort that its note names. Unless the quantity names an element, that atom can be of another element from one member to the next, as the one that binds comes first. Outside metals each face has its own zero, its vacuum level, so a change of binding energy between faces includes that of their potentials, and spectra wouldn't show it as it stands. Members can differ in their site and coverage, and their own records have the known errors."], "members": [{"member": "bare monoclinic HfO₂(001)", "note": "1s of O in HCOOH, bonded to C, and to Hf of the surface; counted from free HCOOH's O bonded to C; its sort is unchecked against measurements", "HSE06": -1.48, "PBEsol": -1.47}, {"member": "fluorinated monoclinic HfO₂(001), with 7.6 bridging F per nm²", "note": "1s of O in HCOOH, bonded to C, and to Hf of the surface; counted from free HCOOH's O bonded to C; its sort is unchecked against measurements", "r²SCAN": -0.2, "HSE06": -0.18, "PBEsol": -0.28}, {"member": "aminated monoclinic HfO₂(001), with 3.8 bridging NH₂ and 3.8 bridging OH per nm²", "note": "1s of O in HCOOH, bonded to C, and to Hf of the surface; counted from free HCOOH's O bonded to C; its own record has a doubt; its sort is unchecked against measurements. Its energy was slow to settle, probably as electrons drifted into a level that the hole pulls down, so every functional's value may include some or all of that transfer.", "HSE06": -1.09, "PBEsol": -1.21}, {"member": "hydroxylated monoclinic HfO₂(001), with 7.6 bridging OH per nm²", "note": "1s of O in HCOOH, bonded to C, and to Hf of the surface; counted from free HCOOH's O bonded to C; its sort is unchecked against measurements", "r²SCAN": -0.68, "HSE06": -0.67, "PBEsol": -0.76}]}, {"quantity": "C 1s binding energy from the clean face's vacuum level, in eV", "methods_and_checks": ["Plane-wave PAW DFT in VASP 6.6.1, as the difference of total energies with and without a core hole, corrected on a surface for the hole's periodic images. Each functional takes the same structure, which r²SCAN+rVV10 in our DFT code relaxed, mostly from a learned potential's proposal. Each element's binding energies are tied to one measured line, so the functionals' agreement on their size shows little, and it's their changes between members that test them. The runs have a frozen core, and on our test molecules r²SCAN's 2p shifts of Al, Si, P and S were on average 6 to 7% larger than all-electron PySCF's, by up to 0.6 eV, and some metals' were off by as large a share or more. A small shift whose initial- and final-state parts nearly cancel can be off by a larger one. A member with unlike atoms of an element gives the sort that its note names. Unless the quantity names an element, that atom can be of another element from one member to the next, as the one that binds comes first. Outside metals each face has its own zero, its vacuum level, so a change of binding energy between faces includes that of their potentials, and spectra wouldn't show it as it stands. Members can differ in their site and coverage, and their own records have the known errors."], "members": [{"member": "bare monoclinic HfO₂(001)", "note": "1s of C in HCOOH, bonded to H and 2 O, and to O of the surface; its sort is unchecked against measurements", "r²SCAN": 295.21, "HSE06": 295.36, "PBEsol": 295.06}, {"member": "fluorinated monoclinic HfO₂(001), with 7.6 bridging F per nm²", "note": "1s of C in HCOOH, bonded to H and 2 O; its own record has a doubt; its sort is unchecked against measurements. Its energy was slow to settle, probably as electrons drifted into a level that the hole pulls down, so every functional's value may include some or all of that transfer. Its values, but for PBEsol's, are from a second start, which stops sooner, with less transfer of electrons, and where a transfer is real the first may be the better.", "HSE06": 295.61, "PBEsol": 295.04}, {"member": "aminated monoclinic HfO₂(001), with 3.8 bridging NH₂ and 3.8 bridging OH per nm²", "note": "1s of C in HCOOH, bonded to H and 2 O; its own record has a doubt; its sort is unchecked against measurements. Its energy was slow to settle, probably as electrons drifted into a level that the hole pulls down, so every functional's value may include some or all of that transfer. Its values, but for PBEsol's, are from a second start, which stops sooner, with less transfer of electrons, and where a transfer is real the first may be the better.", "HSE06": 294.38, "PBEsol": 293.69}, {"member": "hydroxylated monoclinic HfO₂(001), with 7.6 bridging OH per nm²", "note": "1s of C in HCOOH, bonded to H and 2 O; its own record has a doubt; its sort is unchecked against measurements. Its energy was slow to settle, probably as electrons drifted into a level that the hole pulls down, so every functional's value may include some or all of that transfer. Its values, but for PBEsol's, are from a second start, which stops sooner, with less transfer of electrons, and where a transfer is real the first may be the better.", "HSE06": 294.94, "PBEsol": 294.31}]}, {"quantity": "shift from free HCOOH's C bonded to H and 2 O, in eV", "methods_and_checks": ["Plane-wave PAW DFT in VASP 6.6.1, as the difference of total energies with and without a core hole, corrected on a surface for the hole's periodic images. Each functional takes the same structure, which r²SCAN+rVV10 in our DFT code relaxed, mostly from a learned potential's proposal. Each element's binding energies are tied to one measured line, so the functionals' agreement on their size shows little, and it's their changes between members that test them. The runs have a frozen core, and on our test molecules r²SCAN's 2p shifts of Al, Si, P and S were on average 6 to 7% larger than all-electron PySCF's, by up to 0.6 eV, and some metals' were off by as large a share or more. A small shift whose initial- and final-state parts nearly cancel can be off by a larger one. A member with unlike atoms of an element gives the sort that its note names. Unless the quantity names an element, that atom can be of another element from one member to the next, as the one that binds comes first. Outside metals each face has its own zero, its vacuum level, so a change of binding energy between faces includes that of their potentials, and spectra wouldn't show it as it stands. Members can differ in their site and coverage, and their own records have the known errors."], "members": [{"member": "bare monoclinic HfO₂(001)", "note": "1s of C in HCOOH, bonded to H and 2 O, and to O of the surface; counted from free HCOOH's C bonded to H and 2 O; its sort is unchecked against measurements", "r²SCAN": -0.52, "HSE06": -0.56, "PBEsol": -0.52}, {"member": "fluorinated monoclinic HfO₂(001), with 7.6 bridging F per nm²", "note": "1s of C in HCOOH, bonded to H and 2 O; counted from free HCOOH's C bonded to H and 2 O; its own record has a doubt; its sort is unchecked against measurements. Its energy was slow to settle, probably as electrons drifted into a level that the hole pulls down, so every functional's value may include some or all of that transfer. Its values, but for PBEsol's, are from a second start, which stops sooner, with less transfer of electrons, and where a transfer is real the first may be the better.", "HSE06": -0.3, "PBEsol": -0.55}, {"member": "aminated monoclinic HfO₂(001), with 3.8 bridging NH₂ and 3.8 bridging OH per nm²", "note": "1s of C in HCOOH, bonded to H and 2 O; counted from free HCOOH's C bonded to H and 2 O; its own record has a doubt; its sort is unchecked against measurements. Its energy was slow to settle, probably as electrons drifted into a level that the hole pulls down, so every functional's value may include some or all of that transfer. Its values, but for PBEsol's, are from a second start, which stops sooner, with less transfer of electrons, and where a transfer is real the first may be the better.", "HSE06": -1.53, "PBEsol": -1.9}, {"member": "hydroxylated monoclinic HfO₂(001), with 7.6 bridging OH per nm²", "note": "1s of C in HCOOH, bonded to H and 2 O; counted from free HCOOH's C bonded to H and 2 O; its own record has a doubt; its sort is unchecked against measurements. Its energy was slow to settle, probably as electrons drifted into a level that the hole pulls down, so every functional's value may include some or all of that transfer. Its values, but for PBEsol's, are from a second start, which stops sooner, with less transfer of electrons, and where a transfer is real the first may be the better.", "HSE06": -0.97, "PBEsol": -1.27}]}, {"quantity": "shift from free HCOOH's O bonded to H and C, in eV", "methods_and_checks": ["Plane-wave PAW DFT in VASP 6.6.1, as the difference of total energies with and without a core hole, corrected on a surface for the hole's periodic images. Each functional takes the same structure, which r²SCAN+rVV10 in our DFT code relaxed, mostly from a learned potential's proposal. Each element's binding energies are tied to one measured line, so the functionals' agreement on their size shows little, and it's their changes between members that test them. The runs have a frozen core, and on our test molecules r²SCAN's 2p shifts of Al, Si, P and S were on average 6 to 7% larger than all-electron PySCF's, by up to 0.6 eV, and some metals' were off by as large a share or more. A small shift whose initial- and final-state parts nearly cancel can be off by a larger one. A member with unlike atoms of an element gives the sort that its note names. Unless the quantity names an element, that atom can be of another element from one member to the next, as the one that binds comes first. Outside metals each face has its own zero, its vacuum level, so a change of binding energy between faces includes that of their potentials, and spectra wouldn't show it as it stands. Members can differ in their site and coverage, and their own records have the known errors."], "members": [{"member": "bare monoclinic HfO₂(001)", "note": "1s of O in HCOOH, bonded to H and C, and to Hf of the surface; counted from free HCOOH's O bonded to H and C; its sort is unchecked against measurements", "r²SCAN": -1.87, "HSE06": -1.83, "PBEsol": -1.88}, {"member": "fluorinated monoclinic HfO₂(001), with 7.6 bridging F per nm²", "note": "1s of O in HCOOH, bonded to H and C; counted from free HCOOH's O bonded to H and C; its sort is unchecked against measurements", "r²SCAN": -1.42, "HSE06": -1.4, "PBEsol": -1.48}, {"member": "aminated monoclinic HfO₂(001), with 3.8 bridging NH₂ and 3.8 bridging OH per nm²", "note": "1s of O in HCOOH, bonded to H and C; counted from free HCOOH's O bonded to H and C; its sort is unchecked against measurements", "r²SCAN": -1.97, "HSE06": -1.93, "PBEsol": -2.08}, {"member": "hydroxylated monoclinic HfO₂(001), with 7.6 bridging OH per nm²", "note": "1s of O in HCOOH, bonded to H and C; counted from free HCOOH's O bonded to H and C; its sort is unchecked against measurements", "r²SCAN": -1.62, "HSE06": -1.59, "PBEsol": -1.7}], "agreement": {"margin": 0.1, "all methods": {"on_each_member's_sign": {"agree": 4, "disagree": 0}, "on_each_pair's_order": {"agree": 5, "disagree": 0, "too_close_to_tell": 1}}, "HSE06 against r²SCAN": {"on_each_member's_sign": {"agree": 4, "disagree": 0}, "on_each_pair's_order": {"agree": 5, "disagree": 0, "too_close_to_tell": 1}, "mean_difference": 0.0325, "mean_absolute_difference_as_percent_of_the_mean_size": 1.9, "mean_absolute_difference_in_changes_between_members_as_percent_of_their_mean_size": 3.7}, "PBEsol against r²SCAN": {"on_each_member's_sign": {"agree": 4, "disagree": 0}, "on_each_pair's_order": {"agree": 5, "disagree": 0, "too_close_to_tell": 1}, "mean_difference": -0.065, "mean_absolute_difference_as_percent_of_the_mean_size": 3.8, "mean_absolute_difference_in_changes_between_members_as_percent_of_their_mean_size": 16.8}}}, {"quantity": "shift from the substrate's own line, of a surface atom that the species has changed, in eV", "methods_and_checks": ["Plane-wave PAW DFT in VASP 6.6.1, as the difference of total energies with and without a core hole, corrected on a surface for the hole's periodic images. Each functional takes the same structure, which r²SCAN+rVV10 in our DFT code relaxed, mostly from a learned potential's proposal. Each element's binding energies are tied to one measured line, so the functionals' agreement on their size shows little, and it's their changes between members that test them. The runs have a frozen core, and on our test molecules r²SCAN's 2p shifts of Al, Si, P and S were on average 6 to 7% larger than all-electron PySCF's, by up to 0.6 eV, and some metals' were off by as large a share or more. A small shift whose initial- and final-state parts nearly cancel can be off by a larger one. A member with unlike atoms of an element gives the sort that its note names. Unless the quantity names an element, that atom can be of another element from one member to the next, as the one that binds comes first. Outside metals each face has its own zero, its vacuum level, so a change of binding energy between faces includes that of their potentials, and spectra wouldn't show it as it stands. Members can differ in their site and coverage, and their own records have the known errors."], "members": [{"member": "bare monoclinic HfO₂(001)", "note": "4f7/2 of surface Hf bonded to 4 O, and to O of the species; its sort is unchecked against measurements", "r²SCAN": -0.15, "HSE06": -0.15, "PBEsol": -0.11}, {"member": "fluorinated monoclinic HfO₂(001), with 7.6 bridging F per nm²", "note": "4f7/2 of surface Hf bonded to 4 O and 2 F, and to O of the species; its sort is unchecked against measurements", "r²SCAN": 0.34, "HSE06": 0.36, "PBEsol": 0.33}, {"member": "aminated monoclinic HfO₂(001), with 3.8 bridging NH₂ and 3.8 bridging OH per nm²", "note": "4f7/2 of surface Hf bonded to 5 O and N, and to O of the species; its sort is unchecked against measurements", "r²SCAN": -0.08, "HSE06": -0.08, "PBEsol": -0.07}, {"member": "hydroxylated monoclinic HfO₂(001), with 7.6 bridging OH per nm²", "note": "4f7/2 of surface Hf bonded to 6 O, and to O of the species; its sort is unchecked against measurements", "r²SCAN": 0.1, "HSE06": 0.11, "PBEsol": 0.1}], "agreement": {"margin": 0.1, "all methods": {"on_each_member's_sign": {"agree": 2, "disagree": 0, "too_close_to_tell": 2}, "on_each_pair's_order": {"agree": 5, "disagree": 0, "too_close_to_tell": 1}}, "HSE06 against r²SCAN": {"on_each_member's_sign": {"agree": 2, "disagree": 0, "too_close_to_tell": 2}, "on_each_pair's_order": {"agree": 5, "disagree": 0, "too_close_to_tell": 1}, "mean_difference": 0.0075, "mean_absolute_difference_as_percent_of_the_mean_size": 4.5, "mean_absolute_difference_in_changes_between_members_as_percent_of_their_mean_size": 4.2}, "PBEsol against r²SCAN": {"on_each_member's_sign": {"agree": 2, "disagree": 0, "too_close_to_tell": 2}, "on_each_pair's_order": {"agree": 5, "disagree": 0, "too_close_to_tell": 1}, "mean_difference": 0.01, "mean_absolute_difference_as_percent_of_the_mean_size": 9.0, "mean_absolute_difference_in_changes_between_members_as_percent_of_their_mean_size": 9.7}}}]}